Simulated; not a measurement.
{"formula": "LiBaPrO3", "space_group": "P2_1/m", "property": "band gap", "method": {"name": "HSE06, without phonons or spin–orbit coupling", "program": "our DFT code", "known_error": "In our tests on crystals other than halides to which it gave 4 to 6 eV, HSE06 missed 14 measured band gaps by 0.4 eV on average, nearly always too narrow, and 28 edges of absorption by as much, either way."}, "notes": ["Real 4f levels can lie within the gap, and absorb light below it.", "Coordinates of k are in the reciprocal axes of the conventional cell.", "The remaining notes are on the crystal's structure and ground state.", "Pr is calculated as trivalent, with its 4f electrons held in the core, so their moment and levels are left out. Its PAW file is pslibrary's, regenerated with an added f projector that was set by agreement with VASP.", "Pr's filled 4f level can really lie above the anions' bands, and narrow the gap greatly. Pr₂O₃'s measured optical gap is 3.9 eV (quoted by Boust et al., arXiv:2110.00400), while in our test HSE06 gave 5.3 with Pr's 4f shell frozen."], "structure": {"cell": {"a": 7.406, "b": 3.59, "c": 7.626, "beta": 101.67}, "sites": [["Li", "2e", 0.0917, 0.25, 0.0775], ["Ba", "2e", 0.7268, 0.25, 0.1749], ["Pr", "2e", 0.6837, 0.25, 0.6581], ["O", "2e", 0.3431, 0.25, 0.5643], ["O", "2e", 0.357, 0.25, 0.1363], ["O", "2e", 0.9853, 0.25, 0.8329]], "relaxed_in": "r²SCAN", "starting_structure": "a calculated one from the Alexandria database"}, "values": {"band_gap_eV": 4.06, "gap_type": "indirect", "valence_top_at": "zone-boundary point k = (0, 0, 0.5)", "conduction_bottom_at": "Γ", "least_direct_gap_eV": 4.16, "least_direct_gap_at": "Γ"}, "ground_state": {"method": "r²SCAN", "program": "our DFT code", "energy_above_hull_meV_per_atom": 18, "band_gap_eV": 3.15, "magnetic_order_without_4f_moments": "none"}, "run_times": {"this_property": ["Our DFT code, HSE06 single point with band energies (12 atoms, 30 k-points, bands at 9 k-points): 67 s on 16 vCPUs (Intel Xeon)."]}}